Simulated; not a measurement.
{"material": "amorphous Si₈₇B₁₃ oxide", "nominal_atomic_percent": {"B": 4.43, "O": 65.93, "Si": 29.64}, "how_its_cells_were_made": "The learned potential PET-MAD-S 1.6 cooled 6 melts of about 99 atoms (starting temperature 4400 to 4500 K) at 120 K/ps, with its pressure corrected to DFT's, to 45% of their starting temperature, and then to 300 K in a few ps. VASP, in r²SCAN+rVV10 without spin, then relaxed each glass's atoms and volume at 0 K. Springs kept the hot anions from pairing. So fast a quench leaves more disorder than a real glass has, and the composition may really crystallise or unmix.", "caution": "Some of these results are doubtful; see the notes after them.", "cell": "Number 3 of 6. One cell's values scatter about the glass's.", "atoms_in_the_cell": {"B": 4, "O": 64, "Si": 29}, "structure": {"method": "A learned potential's quench, last relaxed in r²SCAN+rVV10 by our DFT code.", "cubic_cell_side_angstrom": 11.283, "positions_angstrom": {"B": [[3.0, 2.8, 7.25], [9.25, 2.79, 11.19], [2.79, 7.16, 9.46], [6.31, 0.82, 7.58]], "O": [[2.51, 0.16, 8.5], [7.8, 4.97, 5.22], [5.67, 7.64, 7.7], [7.68, 5.59, 2.69], [4.29, 9.6, 8.73], [6.16, 7.2, 5.16], [3.69, 6.34, 9.33], [9.14, 0.12, 9.93], [2.12, 9.4, 4.5], [4.76, 1.1, 1.4], [8.97, 5.36, 7.61], [1.45, 6.86, 4.89], [10.57, 2.92, 10.89], [2.78, 2.46, 5.93], [7.24, 0.73, 1.98], [10.75, 5.56, 0.96], [3.35, 7.49, 3.19], [0.39, 4.53, 5.49], [1.48, 3.91, 0.66], [4.92, 0.64, 4.05], [2.81, 11.24, 2.67], [4.92, 5.47, 6.64], [7.43, 1.2, 8.24], [3.38, 2.5, 3.27], [1.86, 8.07, 9.57], [8.82, 7.37, 1.17], [5.82, 9.99, 1.07], [5.95, 8.34, 10.3], [5.96, 9.72, 4.7], [5.11, 3.35, 5.19], [7.78, 8.19, 3.41], [6.4, 0.57, 6.24], [6.21, 7.4, 1.45], [9.19, 6.07, 10.16], [2.93, 4.71, 4.64], [0.4, 1.76, 1.74], [0.98, 5.05, 3.0], [1.98, 2.65, 8.16], [4.22, 3.26, 7.66], [0.07, 2.17, 4.42], [0.33, 10.98, 3.36], [6.88, 3.71, 7.21], [6.9, 9.78, 8.23], [11.26, 0.88, 8.48], [1.48, 1.61, 10.55], [9.43, 10.34, 7.57], [9.74, 4.15, 3.74], [8.09, 8.88, 5.93], [1.63, 9.02, 1.96], [6.62, 0.62, 10.73], [11.2, 9.73, 9.33], [8.81, 2.79, 1.19], [10.95, 7.09, 8.51], [1.98, 6.51, 1.08], [4.04, 10.73, 6.31], [10.93, 7.85, 11.02], [8.35, 2.6, 10.18], [3.71, 7.73, 5.87], [9.44, 1.12, 3.09], [7.48, 3.01, 3.36], [9.46, 3.22, 6.19], [3.87, 8.26, 0.69], [5.12, 0.74, 8.26], [8.54, 7.88, 8.33]], "Si": [[1.43, 5.29, 4.52], [7.85, 1.12, 9.78], [5.46, 8.5, 0.55], [8.26, 9.23, 7.49], [11.05, 1.2, 3.13], [1.0, 5.26, 1.42], [8.14, 4.45, 3.73], [3.97, 1.05, 2.82], [5.7, 8.81, 8.78], [5.08, 7.01, 6.35], [1.48, 1.33, 8.94], [0.24, 8.19, 9.57], [8.22, 1.91, 2.41], [7.61, 7.13, 2.2], [8.29, 4.29, 6.62], [0.68, 2.53, 0.34], [3.94, 10.96, 7.93], [2.71, 7.81, 1.72], [9.4, 6.54, 8.61], [5.31, 11.05, 5.33], [3.56, 3.22, 4.71], [6.1, 0.29, 0.94], [10.56, 3.47, 4.98], [9.9, 6.69, 0.2], [10.26, 10.94, 8.82], [7.01, 8.51, 4.79], [5.35, 3.94, 6.7], [1.7, 10.17, 3.12], [2.69, 7.88, 4.64]]}}, "density": {"method": "The volume that VASP's r²SCAN+rVV10 gave after the learned potential's quench.", "known_error": "It was 4% from the measured density (root mean square) in 45 oxide glasses and dense films.", "g_per_cm3": 2.18}, "thermal_conductivity": {"method": "Calculated by the harmonic theory of Allen and Feldman, in r²SCAN+rVV10 without spin, by our plane-wave PAW DFT code. That relaxed the cell's atoms again at its volume, to 0.003 eV/Å, and found its force constants by perturbation theory, at 500 eV and Γ. They were interpolated to 4×4×4 wavevectors, with the long-ranged forces of the Born charges. A mode's diffusivity sums its couplings to the others by the heat flux, and we gave that sum's delta function a Gaussian's standard deviation of 1.6 meV, which is four spacings of the lower half of the modes. The modes have Bose–Einstein statistics, and the structure is frozen at every temperature. Anharmonicity, the long free paths of sound waves, any electrons' heat and a film's interfaces are left out.", "known_error": "It usually reads low, and it failed its check on films. For about 55 bulk oxide glasses at room temperature, it gave a median 0.8 of the measured value, and 0.65 to 1.1 for eight in ten. About a quarter of those were measured as diffusivities, which we multiplied by our own heat capacities. For 19 oxide and nitride films the median was 0.8 too, but that range was 0.5 to 1.6, and it predicted the changes between one laboratory's films no better than assuming none. In–Zn and In–Ga–Zn oxides read 0.45 to 0.75, and no oxide of Hf or Zr could be checked. Other temperatures are nearly unchecked, and the cold values can be much lower still, as Si₃N₄'s was at 100 K.", "at_300_k_w_per_m_k": 0.847, "along_x_y_and_z_at_300_k_w_per_m_k": [0.826, 0.886, 0.829], "by_temperature_w_per_m_k": {"100 K": 0.431, "150 K": 0.589, "200 K": 0.701, "250 K": 0.784, "300 K": 0.847, "400 K": 0.936, "500 K": 0.994, "600 K": 1.03}}, "dielectric_response": {"method": "Perturbation theory in r²SCAN+rVV10 by our DFT code, on a shifted 2×2×2 mesh, with the ions' part from the harmonic modes at Γ. One soft mode can dominate that part in a cell.", "known_error": "These weren't themselves checked against measurements. In 356 oxide cells both constants were a median 2% above those of a method in VASP, whose static constant erred by about 25% against measured oxides. That one was 1.6 to 1.8 times too high for five of nine films with much La or Zr, and only 0.4 to 0.6 of the four highest measured constants, those of Nb₂O₅, SrTa₂O₆, LaLuO₃ and a bismuth borate.", "electronic_dielectric_constant": 2.13, "static_dielectric_constant": 3.72, "mean_born_charges_e": {"B": 1.99, "O": -1.57, "Si": 3.2}}, "notes_on_the_results": {"caution": ["In this cell, as last relaxed in r²SCAN+rVV10 by our DFT code, boron has only two neighbours within 2 Å at 1 of 4 sites. The learned potential's fast quench often leaves such atoms, which a real glass needn't have. In r²SCAN+rVV10, cells with them typically have a harmonic mode at 1,800 to 2,100 cm⁻¹, which cells without them lack."]}, "run_times": ["r²SCAN+rVV10 relaxation, perturbation theory with a field and Allen–Feldman sums in our DFT code (97 atoms): 381 s on 16 vCPUs (AMD EPYC)."]}